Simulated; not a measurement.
{"formula": "GaPoBr", "space_group": "P2_1/c", "property": "point defect", "of": {"defect": "Si on Ga's site"}, "method": {"name": "HSE06 supercell at one k-point, with the atoms held where r²SCAN+rVV10 left them after a search in PBEsol, and corrected for its size", "program": "VASP 6.6.1, with our DFT code for the band gap and the permittivities, and pydefect 0.10.1 for the correction", "known_error": "Twenty donors' levels were 0.13 eV from measured ones on average, but the eight deeper than 0.1 eV were 0.3 off and the worst 1.2."}, "notes": ["Charges from +1 to −1 were calculated, in a supercell of 48 atoms whose images lie 11.0 Å apart. There, at one mean-value k-point, away from Γ, VASP relaxed eleven defect structures with PBEsol, and then, with r²SCAN+rVV10, the best at each charge that the defect held. A relaxation stops, often at its first step in the second functional, once it is predicted to gain under 4 meV more in the first or 8 meV in the second, and that gain is counted. One that runs out of steps may have up to 50 meV left. The size correction (after Kumagai and Oba) uses a static permittivity of 6.0 to 12.3 by axis.", "Only the nearest neighbours are listed, so longer bonds may be left out.", "The remaining notes are on the crystal's structure and ground state.", "Nearly all the compounds of Po from which the hull is built are copies of like elements' compounds, so a missing competing phase is likelier than usual.", "Without spin–orbit coupling, the gap in r²SCAN+rVV10 of a compound of Pb, Bi or Po can be far wider than the real one, as it is in PbTe and Bi₂Te₃.", "With spin–orbit coupling a gap in r²SCAN+rVV10 is usually too narrow, so it needn't be nearer the real one than the gap without."], "caution": "Some of these results are doubtful; see the notes after them.", "values": {"host_band_gap_eV": 2.19, "stable_charges": [1, 0, -1], "transition_levels": [{"charges": "+1/0", "above_valence_band_eV": 1.62, "below_conduction_band_eV": 0.57}, {"charges": "0/-1", "above_valence_band_eV": 1.81, "below_conduction_band_eV": 0.38}]}, "structure": {"cell": {"a": 7.424, "b": 7.317, "c": 8.154, "beta": 117.71}, "sites": [["Ga", "4e", 0.0341, 0.1999, 0.3983], ["Po", "4e", 0.2063, 0.6379, 0.9322], ["Br", "4e", 0.3195, 0.1153, 0.0833]], "relaxed_in": "r²SCAN+rVV10", "starting_structure": "a guess, made by putting other elements into another crystal's structure, with its cell estimated from like compounds, by learned potentials and a fit to DFT's volumes"}, "ground_state": {"method": "r²SCAN+rVV10", "program": "our DFT code", "energy_above_hull_meV_per_atom": 20, "magnetic_order": "none"}, "notes_on_the_results": {"notes": ["VASP then ran HSE06 on three of the defect's structures and on the perfect cell, with the atoms held. Those are the states that were stable in r²SCAN or might become so, and the hybrid hasn't tested any other charge. The valence-band top is the perfect cell's highest level, moved by r²SCAN's step from its k-point to the true top, and the gap of 2.2 eV is HSE06's by our DFT code. These values leave out spin–orbit coupling, which narrows the ground state's gap by 0.56 eV.", "As the Fermi level rises through the gap, the defect's charge goes from +1 to 0, then −1. (+1/0) lies 1.62 eV above the valence-band top and 0.57 eV below the conduction-band bottom. (0/−1) lies 1.81 eV above the valence-band top and 0.38 eV below the conduction-band bottom.", "Counting from the valence-band top, the study from r²SCAN+rVV10's energies, in the same gap, has (+1/0) at 1.51 eV; (0/−1) at 1.77 eV.", "At a charge of +1, it has 1 Br at 2.24 Å and 3 Po at 2.68 Å, where Ga had 1 Br at 2.37 Å and 3 Po at 2.72 to 2.76 Å. At a charge of 0, with one unpaired electron and 72% of the atoms' spin on two Po and one Si, it has 1 Br at 2.29 Å and 3 Po at 2.75 to 2.82 Å, where Ga had 1 Br at 2.37 Å and 3 Po at 2.72 to 2.76 Å. At a charge of −1, it has 1 Br at 2.36 Å and 3 Po at 2.89 to 2.97 Å, where Ga had 1 Br at 2.37 Å and 3 Po at 2.72 to 2.76 Å, and lies 0.6 Å off the site.", "The charge 0 is stable by only 0.09 eV, which is within this method's error, so it may not be stable at all.", "The remaining notes are on the crystal's structure and ground state.", "The crystal lies 20 meV per atom above another structure of this formula, one built by analogy with a form of GaTeCl, in space group Pnnm."]}, "run_times": {"this_property": ["Our DFT code, r²SCAN single point (12 atoms, 30 k-points): 18 s on 4 vCPUs (Intel Xeon).", "Our DFT code, r²SCAN single point (12 atoms, 5×5×5 k-mesh): 14 s on 16 vCPUs (Intel Xeon).", "Our DFT code, r²SCAN single point with band energies (12 atoms, 30 k-points, bands at 85 k-points): 25 s on 16 vCPUs (Intel Xeon).", "Our DFT code, r²SCAN single point with band energies, 3 runs (12 atoms): from 23 s (30 k-points, bands at 10 k-points) to 44 s (48 k-points, bands at 4 k-points) on 4 vCPUs (Intel Xeon), summing to 1.7 min.", "Our DFT code, HSE06 single point with band energies (12 atoms, 30 k-points, bands at 2 k-points): 3.3 min on 16 vCPUs (Intel Xeon).", "Our DFT code, r²SCAN DFPT Γ-point phonons, permittivity and Born charges with their ground state (12 atoms, 36 k-points, 360-point k-mesh for the field's response in a reduced basis): 26 min on 16 vCPUs (Intel Xeon).", "pydefect, finite-size charge corrections, 16 runs: 2 to 4 s each on 4 vCPUs, summing to 43 s.", "Its runs, timed or not, include those on the perfect crystal, and the semilocal search for the defect's structures."]}}